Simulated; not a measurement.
{"material": "amorphous Ta₅₈Pb₃₆Nb₆ oxide", "nominal_atomic_percent": {"Nb": 2.03, "O": 66.22, "Pb": 12.16, "Ta": 19.59}, "how_its_cells_were_made": "The learned potential PET-MAD-S 1.6 cooled 6 melts of about 102 atoms (starting temperature 4200 to 4500 K) at 91 to 99 K/ps, with its pressure corrected to DFT's, to 45% of their starting temperature, and then to 300 K in a few ps. VASP, in r²SCAN+rVV10 without spin, then relaxed each glass's atoms and volume at 0 K. Springs kept the hot anions from pairing. So fast a quench leaves more disorder than a real glass has, and the composition may really crystallise or unmix.", "cell": "Number 5 of 6. One cell's values scatter about the glass's.", "atoms_in_the_cell": {"Nb": 2, "O": 68, "Pb": 13, "Ta": 20}, "structure": {"method": "A learned potential's quench, last relaxed in r²SCAN+rVV10 by our DFT code.", "cubic_cell_side_angstrom": 11.665, "positions_angstrom": {"Nb": [[2.1, 0.49, 1.78], [10.52, 4.41, 11.23]], "O": [[6.33, 9.45, 11.04], [0.43, 3.78, 0.74], [6.02, 3.26, 6.05], [9.32, 5.36, 7.13], [7.56, 2.09, 2.54], [2.4, 3.08, 7.64], [2.85, 9.95, 5.34], [11.4, 5.73, 2.53], [10.74, 6.8, 4.9], [1.72, 4.59, 3.58], [3.71, 0.74, 0.91], [11.35, 3.72, 9.74], [8.79, 4.72, 10.39], [6.87, 5.56, 8.51], [1.15, 9.94, 8.76], [4.02, 8.86, 0.44], [11.16, 11.02, 7.12], [1.82, 6.61, 0.83], [6.96, 11.6, 9.44], [6.84, 8.07, 7.98], [4.62, 1.88, 7.9], [2.01, 1.88, 3.03], [5.29, 10.38, 7.79], [0.79, 6.04, 7.8], [2.96, 11.57, 9.97], [8.78, 4.2, 4.0], [8.51, 9.86, 5.66], [1.0, 0.7, 0.28], [1.66, 8.5, 6.92], [5.0, 5.88, 10.25], [9.8, 0.66, 4.81], [8.46, 11.5, 0.17], [6.86, 4.42, 0.68], [4.98, 2.88, 3.02], [7.17, 6.93, 11.04], [3.19, 2.68, 10.24], [1.38, 9.66, 11.51], [7.86, 10.38, 2.83], [1.81, 7.32, 9.89], [4.16, 7.37, 3.77], [6.38, 8.2, 1.6], [2.51, 0.21, 7.24], [9.25, 1.41, 9.26], [3.58, 2.13, 5.2], [4.81, 6.31, 1.19], [11.54, 4.24, 5.83], [11.2, 8.24, 1.31], [0.73, 10.96, 2.57], [9.05, 7.58, 2.78], [6.83, 7.85, 4.26], [10.32, 9.37, 3.99], [0.59, 10.68, 5.04], [10.69, 7.78, 7.43], [10.79, 11.04, 10.28], [4.88, 8.21, 9.49], [4.57, 7.4, 6.71], [6.58, 5.27, 3.18], [3.81, 4.58, 5.08], [3.21, 10.65, 2.7], [4.26, 5.04, 7.76], [0.94, 1.17, 9.17], [11.12, 6.09, 11.3], [3.11, 3.99, 1.65], [6.34, 3.22, 9.94], [9.42, 3.86, 1.26], [8.47, 9.66, 9.28], [1.17, 8.12, 3.49], [11.14, 8.28, 10.04]], "Pb": [[2.2, 4.73, 9.41], [5.96, 1.55, 4.49], [11.01, 2.24, 8.01], [6.97, 1.92, 8.24], [8.41, 8.59, 0.42], [8.9, 7.21, 8.88], [9.28, 0.5, 2.16], [7.39, 5.2, 5.61], [10.99, 3.43, 3.88], [2.74, 6.64, 5.41], [4.7, 2.76, 0.35], [5.24, 10.56, 1.25], [5.14, 9.41, 5.79]], "Ta": [[5.34, 6.69, 8.33], [2.95, 1.44, 8.87], [1.47, 10.46, 6.83], [1.47, 4.98, 1.68], [1.8, 9.87, 3.71], [10.98, 7.47, 3.06], [1.02, 11.23, 10.36], [6.41, 9.68, 9.08], [10.97, 5.88, 6.52], [8.3, 8.99, 3.94], [7.86, 3.9, 2.3], [8.91, 11.42, 10.06], [3.26, 3.31, 3.67], [0.65, 7.95, 8.47], [0.71, 7.9, 11.47], [6.89, 4.91, 10.49], [5.64, 6.88, 2.8], [5.24, 7.64, 11.47], [10.26, 10.73, 5.48], [4.11, 3.4, 6.69]]}}, "density": {"method": "The volume that VASP's r²SCAN+rVV10 gave after the learned potential's quench.", "known_error": "It was 4% from the measured density (root mean square) in 45 oxide glasses and dense films.", "g_per_cm3": 7.94}, "thermal_conductivity": {"method": "Calculated by the harmonic theory of Allen and Feldman, in r²SCAN+rVV10 without spin, by our plane-wave PAW DFT code. That relaxed the cell's atoms again at its volume, to 0.003 eV/Å, and found its force constants by perturbation theory, at 500 eV and Γ. They were interpolated to 4×4×4 wavevectors, with the long-ranged forces of the Born charges. A mode's diffusivity sums its couplings to the others by the heat flux, and we gave that sum's delta function a Gaussian's standard deviation of 0.95 meV, which is four spacings of the lower half of the modes. The modes have Bose–Einstein statistics, and the structure is frozen at every temperature. Anharmonicity, the long free paths of sound waves, any electrons' heat and a film's interfaces are left out.", "known_error": "It usually reads low, and it failed its check on films. For about 55 bulk oxide glasses at room temperature, it gave a median 0.8 of the measured value, and 0.65 to 1.1 for eight in ten. About a quarter of those were measured as diffusivities, which we multiplied by our own heat capacities. For 19 oxide and nitride films the median was 0.8 too, but that range was 0.5 to 1.6, and it predicted the changes between one laboratory's films no better than assuming none. In–Zn and In–Ga–Zn oxides read 0.45 to 0.75, and no oxide of Hf or Zr could be checked. Other temperatures are nearly unchecked, and the cold values can be much lower still, as Si₃N₄'s was at 100 K.", "at_300_k_w_per_m_k": 0.495, "along_x_y_and_z_at_300_k_w_per_m_k": [0.445, 0.463, 0.575], "by_temperature_w_per_m_k": {"100 K": 0.261, "150 K": 0.347, "200 K": 0.412, "250 K": 0.46, "300 K": 0.495, "400 K": 0.539, "500 K": 0.564, "600 K": 0.579}}, "dielectric_response": {"method": "Perturbation theory in r²SCAN+rVV10 by our DFT code, on a shifted 2×2×2 mesh, with the ions' part from the harmonic modes at Γ. One soft mode can dominate that part in a cell.", "known_error": "These weren't themselves checked against measurements. In 356 oxide cells both constants were a median 2% above those of a method in VASP, whose static constant erred by about 25% against measured oxides. That one was 1.6 to 1.8 times too high for five of nine films with much La or Zr, and only 0.4 to 0.6 of the four highest measured constants, those of Nb₂O₅, SrTa₂O₆, LaLuO₃ and a bismuth borate.", "electronic_dielectric_constant": 4.47, "static_dielectric_constant": 20.5, "mean_born_charges_e": {"Nb": 5.58, "O": -2.47, "Pb": 3.22, "Ta": 5.75}}, "run_times": ["r²SCAN+rVV10 relaxation, perturbation theory with a field and Allen–Feldman sums in our DFT code (103 atoms): 802 s on 16 vCPUs (AMD EPYC)."]}